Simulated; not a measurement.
{"material": "amorphous SiO₂/largely crystalline HfO₂ with an oxide layer of 50% Ge and 50% Lu, at 10.9×10¹⁴ cations/cm²", "family": "thinner and thicker dipole layers between amorphous silica and largely crystalline hafnia", "design": {"dopant": "Ge", "codopant": "Lu", "share": 50, "cations": 12}, "added_cations_1e14_per_cm2": {"Ge": 5.44, "Lu": 5.44}, "method": "Learned potentials made this structure. NEP89 quenched the two films, and PET-MAD relaxed them, and then, with every mass set to 25 u, melted the middle of the stack at 5000 K, held it at 3200 K for 4.5 ps, cooled it to 1400 K in 9 ps and then to 100 K, and relaxed it. r²SCAN at 500 eV (PAW, Γ point, dipole correction) then relaxed it for up to 12 steps, towards 0.12 eV/Å. Atoms tagged 0 stayed where the potentials put them, and those tagged 2 moved as one body. The undoped stacks' and crystalline oxides' values were calculated beforehand in the DFT code, with the same PAW files. A threshold shift is the vacuum step of a blank, which is the same stack with a layer of HfO₂, less this stack's. The blank's layer has as many cations as this one. What HSE06 adds to the blank is taken from a blank with eight. No cell was tested for whether bonds still join the silica to the hafnia.", "check_against_measurements": "At this dose the method failed its check. With La, Al and Y, mean shifts from the blank were 0.37 V off, where predicting no shift gives 0.29, though the three came out in the measured order. From the stack with no layer, which wasn't the check's zero, they were 0.20 V off. The measured values were interpolated or scaled from other doses, and the other elements and quantities are unchecked at this one. No measured shift was compared for Ge. No measured shift was compared for Lu.", "limits": "There is no silicon channel, gate metal or fixed charge, and the layer was put at the interface by hand. The potentials have no explicit long-range electrostatics. PET-MAD's energies favour large dipoles more than r²SCAN's do, so it probably exaggerates differences between layers. The slab's free faces can set its gap. The melt's height is fixed by an assumed volume for each oxide, which the added thickness mostly repeats.", "note": "This is one small glass. Its step scatters from glass to glass by 0.6 to 1.2 V, depending on the layer, so only the mean of many is a prediction. A state's shares are as the DFT code divides it among the atoms, and another division would give other shares.", "zero_of_the_shifts": "The blank only adds HfO₂ to HfO₂, which should shift nothing, yet its vacuum step lies 0.41 ± 0.05 V from that of the stack with no layer, for an unknown cause. So the zero of these shifts is unsure by about that much, and those from the blank were mostly more negative than the measured ones. This layer's mean shift is negative from the blank and positive from the stack with no layer, so the calculation doesn't show which way it moves a threshold.", "threshold_shift_of_all_cells_V": {"mean": -0.181, "standard_error": 0.082, "cells": 127, "mean_from_the_stack_with_no_layer": 0.219}, "r2SCAN": {"vacuum_step_hafnia_less_silica_eV": -2.008, "slab_gap_eV": 1.132, "highest_filled_state_shares": {"O": 0.47, "Si": 0.03, "Hf": 0.0, "Lu": 0.0, "Ge": 0.49}, "lowest_empty_state_shares": {"O": 0.95, "Si": 0.01, "Hf": 0.0, "Lu": 0.03, "Ge": 0.01}, "threshold_shift_V": 0.896, "largest_force_left_eV_per_angstrom": 1.632, "dopants": {"Ge": {"effective_coordination_number": 3.8, "oxygen_bond_angstrom": 1.772, "share_of_its_oxygens_on_Si": 0.38, "share_of_its_oxygens_on_Hf": 0.33}, "Lu": {"effective_coordination_number": 5.6, "oxygen_bond_angstrom": 2.229, "share_of_its_oxygens_on_Si": 0.36, "share_of_its_oxygens_on_Hf": 0.5}}, "Si_O_Si_bridges": 39, "oxygens_on_one_Si": 18, "O_O_bonds": 1}, "structure_from_the_learned_potentials": {"cell_angstrom": [10.5, 10.5, 31.0], "elements": "O O O Si O Si Si Si O O O O O O Si O Si Si O O O O O O Si O Si O O Si Si Si O Si O O O Si Si O O O O O O O O Si O O O Si O Si O O O O O O Si O Si O Si O Si O Si O Si O O O O O O O Hf O O O O O O Hf Hf Hf O Hf O Hf O O Hf O O O O O O O O O O Hf O O Hf O O O O Hf O Hf Hf O O O O Hf O Hf O O Hf O O O Hf Hf O O Hf Hf Hf Hf O Hf Hf O O Hf Lu Lu O O O O O O O Ge O Ge O Ge O Lu Lu O O O O Lu Lu O Ge O O O O Ge Ge O O", "tags": "101000111111111001111000110001010101111100111011101011100000001001110000112112112122122211111222121211211222112211112222212112211111212222212221111111111111111111111111111111111", "positions_angstrom": [[5.168, 8.606, 13.61], [4.009, 0.845, 6.047], [1.084, 4.334, 12.232], [4.506, 9.771, 6.162], [3.148, 3.468, 6.514], [2.521, 4.906, 7.111], [3.789, 4.604, 9.926], [9.039, 2.984, 9.569], [4.626, 3.362, 15.232], [7.144, 6.84, 14.064], [9.616, 3.849, 15.3], [4.917, 8.221, 17.99], [3.108, 3.151, 10.225], [7.447, 5.228, 16.244], [9.019, 4.918, 16.365], [4.399, 2.02, 8.407], [7.486, 9.611, 6.354], [4.114, 1.889, 10.008], [8.874, 1.197, 15.157], [3.373, 0.574, 10.582], [7.627, 9.149, 12.722], [7.993, 0.663, 6.212], [10.472, 0.589, 6.597], [8.596, 8.468, 5.939], [3.603, 4.622, 15.451], [6.075, 7.202, 11.736], [9.773, 7.464, 6.495], [3.448, 8.718, 5.451], [9.188, 4.302, 8.624], [0.468, 2.848, 12.025], [3.411, 1.947, 7.11], [6.592, 7.967, 13.112], [0.634, 7.739, 5.606], [8.928, 2.666, 14.428], [2.069, 1.305, 7.768], [3.617, 8.039, 10.899], [1.845, 9.466, 12.264], [4.553, 9.795, 14.508], [2.309, 5.348, 12.537], [7.755, 3.255, 10.483], [2.666, 6.396, 6.403], [0.243, 10.16, 8.992], [9.031, 8.692, 10.367], [5.403, 4.487, 9.848], [9.741, 2.579, 13.041], [9.349, 5.873, 6.422], [5.771, 9.48, 10.275], [2.093, 8.069, 11.482], [1.079, 7.938, 10.229], [8.902, 1.745, 8.49], [5.485, 2.102, 10.833], [9.834, 4.478, 7.136], [3.326, 5.404, 11.253], [6.232, 3.576, 10.95], [10.337, 2.729, 10.521], [1.863, 9.152, 7.291], [10.144, 7.732, 8.072], [6.03, 9.548, 5.581], [9.42, 3.087, 6.331], [0.948, 4.583, 7.285], [9.185, 1.55, 6.89], [3.348, 5.159, 8.468], [5.19, 7.898, 10.634], [7.209, 9.273, 7.916], [2.166, 7.961, 6.177], [5.839, 1.172, 18.029], [10.336, 8.623, 9.436], [6.073, 4.284, 12.339], [1.078, 0.036, 7.652], [4.611, 9.432, 7.76], [5.838, 8.989, 8.714], [5.655, 7.423, 9.103], [3.966, 0.471, 13.468], [8.541, 6.041, 19.879], [1.704, 4.33, 25.497], [6.068, 0.808, 22.009], [1.211, 4.114, 19.179], [4.143, 0.821, 25.547], [3.185, 9.148, 17.391], [9.652, 4.637, 17.828], [1.739, 2.583, 23.54], [8.366, 4.257, 21.668], [1.703, 0.83, 25.493], [6.956, 7.824, 25.498], [0.183, 9.717, 20.011], [5.581, 4.324, 24.024], [0.332, 4.326, 24.021], [8.249, 6.073, 25.121], [0.503, 4.242, 21.788], [7.198, 2.541, 21.446], [3.174, 0.713, 17.934], [1.946, 6.03, 21.394], [7.496, 2.737, 16.899], [4.146, 4.323, 25.548], [5.58, 0.822, 24.024], [9.393, 0.826, 25.549], [10.05, 7.675, 18.206], [1.741, 9.574, 23.539], [9.74, 9.287, 15.899], [9.396, 4.325, 25.547], [3.061, 0.841, 21.324], [0.531, 7.905, 21.875], [9.712, 2.578, 23.731], [3.053, 4.275, 21.64], [8.299, 7.796, 21.8], [8.247, 9.573, 25.123], [9.717, 9.578, 23.734], [4.464, 2.573, 23.734], [7.241, 6.036, 21.416], [3.224, 2.715, 19.627], [6.991, 6.075, 23.538], [9.715, 6.075, 23.728], [0.52, 6.245, 19.993], [4.223, 0.859, 19.635], [5.758, 7.873, 21.848], [9.742, 4.337, 19.937], [8.246, 2.575, 25.124], [4.465, 9.572, 23.731], [6.992, 9.569, 23.54], [6.955, 4.327, 25.494], [1.705, 7.824, 25.491], [7.078, 9.546, 21.414], [1.742, 6.072, 23.535], [9.651, 7.812, 20.227], [5.657, 2.472, 20.119], [4.466, 6.072, 23.731], [0.33, 0.828, 24.024], [8.019, 9.028, 19.65], [3.062, 9.35, 19.657], [5.807, 4.381, 21.825], [1.801, 9.64, 21.395], [1.772, 2.588, 21.282], [9.397, 7.823, 25.544], [5.59, 9.726, 19.976], [0.332, 7.824, 24.019], [5.584, 7.822, 24.024], [2.996, 6.072, 25.12], [2.995, 2.574, 25.122], [4.145, 7.822, 25.548], [4.525, 4.372, 20.19], [2.997, 9.571, 25.122], [6.989, 2.573, 23.541], [6.952, 0.823, 25.494], [4.448, 7.841, 20.216], [1.081, 5.914, 17.849], [1.903, 2.591, 17.828], [8.386, 0.797, 20.96], [3.33, 6.071, 19.785], [2.983, 4.972, 13.955], [8.035, 3.044, 19.533], [3.025, 7.813, 21.66], [2.107, 7.628, 17.408], [5.717, 10.384, 15.472], [6.65, 2.788, 18.401], [1.804, 6.891, 12.556], [8.167, 10.053, 11.268], [7.369, 2.998, 14.207], [2.733, 0.457, 12.22], [3.351, 9.295, 15.44], [6.298, 4.952, 14.277], [6.753, 9.655, 18.047], [1.608, 1.763, 12.392], [0.732, 1.236, 16.753], [5.832, 6.222, 19.86], [9.833, 6.342, 15.975], [5.979, 6.231, 17.451], [6.117, 1.924, 15.582], [0.196, 2.062, 19.725], [9.766, 0.448, 16.47], [0.668, 0.862, 21.982], [4.688, 5.811, 15.778], [7.481, 7.896, 17.018], [5.5, 4.187, 18.277], [9.206, 7.836, 16.708], [9.658, 0.634, 19.721], [8.878, 0.405, 18.07], [2.452, 4.374, 16.588]]}, "structure_after_r2SCAN": {"cell_angstrom": [10.5, 10.5, 31.0], "elements": "O O O Si O Si Si Si O O O O O O Si O Si Si O O O O O O Si O Si O O Si Si Si O Si O O O Si Si O O O O O O O O Si O O O Si O Si O O O O O O Si O Si O Si O Si O Si O Si O O O O O O O Hf O O O O O O Hf Hf Hf O Hf O Hf O O Hf O O O O O O O O O O Hf O O Hf O O O O Hf O Hf Hf O O O O Hf O Hf O O Hf O O O Hf Hf O O Hf Hf Hf Hf O Hf Hf O O Hf Lu Lu O O O O O O O Ge O Ge O Ge O Lu Lu O O O O Lu Lu O Ge O O O O Ge Ge O O", "tags": "101000111111111001111000110001010101111100111011101011100000001001110000112112112122122211111222121211211222112211112222212112211111212222212221111111111111111111111111111111111", "positions_angstrom": [[5.16, 8.586, 13.683], [4.009, 0.845, 6.047], [1.084, 4.334, 12.15], [4.506, 9.771, 6.162], [3.148, 3.468, 6.514], [2.521, 4.906, 7.111], [3.809, 4.587, 9.901], [9.061, 2.979, 9.554], [4.688, 3.418, 15.104], [7.148, 6.843, 14.084], [9.734, 3.979, 15.126], [4.692, 8.414, 17.775], [3.129, 3.14, 10.234], [7.454, 5.057, 16.254], [9.163, 5.061, 16.176], [4.399, 2.02, 8.407], [7.486, 9.611, 6.354], [4.121, 1.872, 9.986], [8.733, 1.47, 15.27], [3.393, 0.537, 10.521], [7.597, 9.158, 12.731], [7.993, 0.663, 6.212], [10.472, 0.589, 6.597], [8.596, 8.468, 5.939], [3.604, 4.627, 15.379], [6.06, 7.205, 11.771], [9.773, 7.464, 6.495], [3.448, 8.718, 5.451], [9.188, 4.302, 8.624], [0.554, 2.82, 11.951], [3.411, 1.947, 7.11], [6.574, 7.973, 13.137], [0.634, 7.739, 5.606], [8.997, 2.789, 14.299], [2.069, 1.305, 7.768], [3.641, 8.052, 10.911], [1.913, 9.476, 12.291], [4.574, 9.862, 14.461], [2.307, 5.345, 12.473], [7.777, 3.236, 10.483], [2.666, 6.396, 6.403], [0.243, 10.16, 8.992], [9.04, 8.665, 10.364], [5.42, 4.439, 9.752], [9.879, 2.453, 13.014], [9.349, 5.873, 6.422], [5.816, 9.468, 10.287], [2.114, 8.084, 11.477], [1.1, 7.971, 10.228], [8.902, 1.745, 8.49], [5.499, 2.068, 10.809], [9.834, 4.478, 7.136], [3.368, 5.405, 11.228], [6.236, 3.538, 10.858], [10.368, 2.694, 10.482], [1.863, 9.152, 7.291], [10.144, 7.732, 8.072], [6.03, 9.548, 5.581], [9.42, 3.087, 6.331], [0.948, 4.583, 7.285], [9.185, 1.55, 6.89], [3.348, 5.159, 8.468], [5.203, 7.892, 10.63], [7.209, 9.273, 7.916], [2.166, 7.961, 6.177], [6.255, 1.543, 17.48], [10.353, 8.625, 9.423], [5.971, 4.294, 12.21], [1.078, 0.036, 7.652], [4.611, 9.432, 7.76], [5.838, 8.989, 8.714], [5.655, 7.423, 9.103], [4.128, 0.508, 13.346], [8.304, 6.196, 19.609], [1.455, 4.529, 25.266], [5.735, 1.011, 21.689], [1.175, 4.206, 19.234], [3.894, 1.02, 25.315], [2.979, 9.47, 17.27], [9.871, 4.862, 17.596], [1.49, 2.782, 23.309], [8.172, 4.454, 21.445], [1.454, 1.029, 25.262], [6.706, 8.023, 25.266], [-0.01, 9.856, 19.765], [5.331, 4.523, 23.792], [0.083, 4.526, 23.79], [8.0, 6.272, 24.89], [0.27, 4.434, 21.616], [7.034, 2.75, 21.236], [3.36, 0.997, 17.89], [1.725, 6.219, 21.231], [7.382, 3.542, 16.605], [3.896, 4.522, 25.316], [5.331, 1.021, 23.793], [9.144, 1.025, 25.318], [9.916, 7.73, 17.959], [1.492, 9.774, 23.308], [9.505, 9.435, 15.699], [9.147, 4.524, 25.316], [2.818, 1.024, 21.288], [0.304, 8.108, 21.643], [9.463, 2.777, 23.5], [2.888, 4.548, 21.485], [8.078, 7.971, 21.54], [7.998, 9.772, 24.891], [9.468, 9.777, 23.502], [4.215, 2.772, 23.502], [7.038, 6.22, 21.193], [3.122, 2.865, 19.587], [6.741, 6.274, 23.307], [9.466, 6.274, 23.497], [0.288, 6.4, 19.837], [4.108, 1.028, 19.802], [5.53, 8.124, 21.595], [9.613, 4.559, 19.755], [7.997, 2.774, 24.893], [4.216, 9.771, 23.5], [6.742, 9.768, 23.309], [6.706, 4.526, 25.263], [1.456, 8.023, 25.26], [6.881, 9.729, 21.172], [1.492, 6.271, 23.304], [9.433, 7.985, 19.967], [5.583, 2.639, 19.769], [4.216, 6.272, 23.5], [0.08, 1.027, 23.792], [7.851, 9.24, 19.402], [2.864, 9.605, 19.534], [5.613, 4.519, 21.552], [1.524, 9.828, 21.214], [1.553, 2.829, 21.098], [9.148, 8.022, 25.312], [5.447, 9.923, 19.665], [0.083, 8.023, 23.788], [5.334, 8.021, 23.793], [2.747, 6.271, 24.888], [2.746, 2.773, 24.891], [3.896, 8.021, 25.316], [4.283, 4.574, 19.991], [2.748, 9.77, 24.89], [6.74, 2.772, 23.31], [6.703, 1.022, 25.263], [4.224, 8.046, 19.998], [1.358, 6.059, 17.93], [1.795, 2.632, 17.781], [8.18, 1.007, 20.756], [3.034, 6.251, 19.415], [2.946, 4.931, 13.901], [7.948, 3.275, 19.258], [2.833, 7.931, 21.429], [1.895, 7.938, 17.25], [5.738, 10.438, 15.446], [6.515, 3.123, 18.22], [1.81, 6.885, 12.523], [8.113, 9.97, 11.223], [7.48, 3.2, 13.975], [2.811, 0.452, 12.171], [3.295, 9.53, 15.336], [6.212, 4.996, 14.105], [6.587, 9.86, 17.74], [1.726, 1.785, 12.357], [0.878, 1.029, 16.616], [5.568, 6.423, 19.677], [9.466, 6.538, 15.54], [5.779, 6.488, 17.346], [6.228, 1.993, 15.298], [0.058, 2.199, 19.46], [9.758, 0.523, 16.38], [0.388, 1.04, 21.716], [4.635, 5.876, 15.655], [7.318, 7.986, 16.852], [5.317, 4.436, 18.078], [9.046, 7.954, 16.499], [9.498, 0.806, 19.561], [8.797, 0.607, 17.886], [2.488, 4.393, 16.556]]}, "run_times": ["melt and quench of 2 cells with the learned potential PET-MAD, 64 runs (177 atoms): 4,263 to 6,006 s each on 4 vCPUs (AMD EPYC).", "r²SCAN relaxation, 127 runs (177 atoms): 154 to 1,325 s each on 16 vCPUs (AMD EPYC, Intel Xeon).", "HSE06 single point, 4 runs (177 atoms): 616 to 988 s each on 16 vCPUs (AMD EPYC, Intel Xeon).", "r²SCAN relaxation (177 atoms): 655 s on 16 vCPUs (Intel Xeon)."]}